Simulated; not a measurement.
{"formula": "Ba2LaVO6", "space_group": "Fm-3m", "property": "spin–orbit splittings at the band edges", "method": {"name": "r²SCAN with spin–orbit coupling", "program": "dft", "known_error": "In our tests on 11 semiconductors with no atom heavier than tellurium, r²SCAN's split-off energies were typically 5% under the measured ones (in Carrier and Wei, arXiv:cond-mat/0403409), while its gaps are usually too narrow, and its spin splittings have had only one test against measurement (Sakano et al., arXiv:1205.3005)."}, "notes": ["The bands, and so the gap, were made self-consistent with spin–orbit coupling, with no atom moved.", "The crystal has an inversion, which with time reversal keeps every level twofold, so no band's spins are split.", "The remaining notes are on the crystal's structure and ground state.", "The gap in r²SCAN is typically 20 to 30% too narrow, by our tests."], "values": {"r²SCAN_gap_without_the_coupling_eV": 1.88, "r²SCAN_gap_with_the_coupling_eV": 1.88, "valence_top_at": "Γ", "conduction_bottom_at": "X", "valence_split_off_energy_eV": 0.018, "valence_spin_splitting_meV": 0, "valence_spin_splitting_coefficient_α_eV_Å": 0, "conduction_spin_splitting_meV": 0, "conduction_spin_splitting_coefficient_α_eV_Å": 0}, "structure": {"cell": {"a": 8.476}, "sites": [["Ba", "8c", 0.25, 0.25, 0.25], ["La", "4a", 0, 0, 0], ["V", "4b", 0.5, 0.5, 0.5], ["O", "24e", 0.2774, 0, 0]], "relaxed_in": "r²SCAN", "starting_structure": "a calculated one from the Materials Project"}, "ground_state": {"method": "r²SCAN", "program": "dft", "energy_above_hull_meV_per_atom": 157, "magnetic_order": "none"}, "notes_on_the_results": {"notes": ["Without the coupling, the valence edge at Γ is a threefold level. With it, the edge there is fourfold, counting spins, and a twofold level lies 18 meV lower, which is the split-off energy.", "Without the coupling, the conduction edge isn't a threefold level that lies clear of the other bands, so it gets no split-off energy."]}, "run_times": {"this_property": ["r²SCAN+SOC single point with band energies (10 atoms, 4×4×4 k-mesh, with a search for the band edges over many further k-points): 5 s on 16 vCPUs (AMD EPYC)."]}}